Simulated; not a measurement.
{"material": "amorphous Si₂Ta₂O₉ on Ge", "family": "amorphous insulators on silicon, germanium and other cubic channels", "design": {"channel": "Ge", "host": "Si", "guest": "Ta", "share": 0.5, "nitrogen": 0}, "what": "one cell of amorphous Si₂Ta₂O₉", "formula": "Ta16O72Si16", "method": "Quenched from the melt with the learned potential PET-MAD, which also gave the vibrations, and relaxed with its cell in r²SCAN (our DFT code). The gap with vibrations is from one snapshot, so its difference from the gap at rest is noisy. A gap is at Γ. It passes over one filled level for every 20 anions, and up to as many empty ones that are spread over fewer than ten atoms. The optical permittivity is from r²SCAN in VASP.", "check_against_measurements": {"summary": "This method failed its check, against internal photoemission from one group on 12 channels and photoemission from seven groups on silicon. Between channels, a change in the insulator's conduction edge over the channel's valence edge was 0.68 eV off (root mean square), where 0.5 was allowed and predicting no change gives 0.70. A change of insulator was 0.69 eV off for electrons, against 0.64, and 0.87 for holes, against 0.92. Without silica, both were about twice as far off as predicting no change. Against internal photoemission, the conduction edges of insulators other than silica lay 0.5 eV too low on silicon, on average, and 0.5 eV too high on germanium. Barriers for holes were 0.7 eV too high on average, and Al₂O₃'s and HfO₂'s on silicon 0.9 to 2.3 eV too high. Nine of the alloy channels weren't compared, SiGe among them. The channel's gap, which the barrier for electrons subtracts, is unchecked, as are the density, the permittivity and the bonds.", "properties": {}}, "caveats": ["By our own rule, a cell is partly crystallised if its cations' strongest Bragg peak is over half a perfect crystal's. Glassy ones have 0.15 to 0.4 of it, and some lie between.", "The hybrid's gaps of these glasses can miss those of real films by about 2 eV either way. Silica's is 9.9 eV against a measured 8.9 (Afanas'ev and Stesmans, 2000)."], "quench_ps": 13.8, "partly_crystallised": false, "density_g_cm3": 4.342, "optical_permittivity_zz": 2.848, "gap_ev": {"r2scan": 4.243, "hse06": 5.34, "dielectric_dependent_pbe0": 7.083, "dielectric_dependent_pbe0_with_vibrations": 6.873}, "cations": {"Si": {"anions_around": 4.0, "median_bond_angstrom": 1.62}, "Ta": {"anions_around": 5.125, "median_bond_angstrom": 1.929}}, "largest_force_left_ev_angstrom": 0.023, "structure_from_learned_potential": {"lattice_angstrom": [[11.933, 0.0, 0.0], [0.0, 11.933, 0.0], [0.0, 0.0, 11.933]], "sites_fractional": [["O", 0.1215, 0.2625, 0.2963], ["O", 0.5314, 0.4123, 0.7962], ["Ta", 0.7066, 0.8807, 0.972], ["O", 0.9096, 0.6647, 0.9908], ["Si", 0.4741, 0.4624, 0.6807], ["O", 0.0244, 0.398, 0.7567], ["O", 0.1575, 0.4259, 0.5679], ["O", 0.4924, 0.9369, 0.7213], ["O", 0.2255, 0.4672, 0.1961], ["O", 0.78, 0.2296, 0.8691], ["O", 0.8633, 0.8789, 0.0061], ["O", 0.788, 0.4769, 0.8029], ["Ta", 0.8756, 0.3509, 0.7945], ["O", 0.7274, 0.5384, 0.0159], ["O", 0.0002, 0.9798, 0.5823], ["Ta", 0.4152, 0.8777, 0.8443], ["Si", 0.277, 0.3699, 0.5353], ["O", 0.3073, 0.2708, 0.1168], ["Ta", 0.2668, 0.3142, 0.2675], ["O", 0.0276, 0.7702, 0.6382], ["Ta", 0.6725, 0.7535, 0.2349], ["O", 0.64, 0.9818, 0.0786], ["Si", 0.821, 0.0952, 0.868], ["Si", 0.6718, 0.126, 0.5326], ["O", 0.7329, 0.4674, 0.4326], ["Ta", 0.4863, 0.9685, 0.1328], ["O", 0.177, 0.0642, 0.4696], ["O", 0.3522, 0.461, 0.9048], ["O", 0.2472, 0.7246, 0.2089], ["O", 0.5444, 0.8402, 0.2282], ["O", 0.2083, 0.0927, 0.7038], ["O", 0.0997, 0.845, 0.1008], ["O", 0.2687, 0.2372, 0.5457], ["Si", 0.2885, 0.1025, 0.811], ["O", 0.6003, 0.0585, 0.4403], ["O", 0.331, 0.9041, 0.1278], ["Ta", 0.8403, 0.2547, 0.0444], ["Si", 0.3611, 0.2024, 0.0119], ["O", 0.9355, 0.4035, 0.3795], ["O", 0.5301, 0.4593, 0.0338], ["O", 0.9272, 0.1601, 0.4338], ["Si", 0.0362, 0.8574, 0.5349], ["Si", 0.9335, 0.6727, 0.6516], ["O", 0.4113, 0.0657, 0.5617], ["Si", 0.2214, 0.9504, 0.4097], ["O", 0.9494, 0.8198, 0.4357], ["O", 0.8965, 0.6619, 0.7781], ["Si", 0.2146, 0.8578, 0.1783], ["O", 0.727, 0.773, 0.3872], ["O", 0.8678, 0.1041, 0.9986], ["O", 0.0371, 0.6328, 0.1544], ["O", 0.3624, 0.4006, 0.635], ["Ta", 0.6027, 0.3684, 0.4411], ["Ta", 0.2959, 0.5887, 0.8335], ["O", 0.904, 0.2325, 0.191], ["O", 0.165, 0.8543, 0.4894], ["O", 0.5558, 0.4551, 0.572], ["O", 0.7265, 0.0006, 0.8595], ["O", 0.6902, 0.7632, 0.0787], ["Ta", 0.1845, 0.6029, 0.1328], ["O", 0.4198, 0.5806, 0.7268], ["O", 0.7842, 0.0608, 0.5654], ["O", 0.4909, 0.254, 0.4443], ["Ta", 0.6527, 0.4646, 0.1442], ["Si", 0.1803, 0.1433, 0.5793], ["O", 0.1702, 0.9291, 0.2848], ["O", 0.7016, 0.7466, 0.8687], ["O", 0.7039, 0.3128, 0.085], ["O", 0.4584, 0.2742, 0.9523], ["O", 0.8839, 0.6179, 0.3699], ["Ta", 0.9245, 0.1165, 0.6135], ["O", 0.8587, 0.2684, 0.664], ["Si", 0.0861, 0.4801, 0.6679], ["Si", 0.4837, 0.0693, 0.6731], ["O", 0.9267, 0.3518, 0.9602], ["Si", 0.8455, 0.7306, 0.4374], ["O", 0.9922, 0.5567, 0.6103], ["Si", 0.4762, 0.403, 0.9227], ["O", 0.2177, 0.6157, 0.9793], ["O", 0.4149, 0.1331, 0.7709], ["O", 0.5129, 0.8714, 0.9615], ["Ta", 0.9682, 0.2607, 0.3311], ["O", 0.0605, 0.2015, 0.5978], ["O", 0.1742, 0.5563, 0.7438], ["Ta", 0.9508, 0.7752, 0.0965], ["O", 0.8, 0.4674, 0.2214], ["O", 0.4981, 0.0631, 0.2514], ["O", 0.7023, 0.2514, 0.485], ["O", 0.8508, 0.7813, 0.2112], ["O", 0.421, 0.0854, 0.0408], ["O", 0.3019, 0.3992, 0.4037], ["O", 0.6015, 0.1304, 0.6511], ["Si", 0.8345, 0.4945, 0.3498], ["O", 0.3374, 0.7443, 0.835], ["O", 0.2612, 0.1814, 0.9172], ["Ta", 0.4471, 0.0972, 0.4045], ["O", 0.3542, 0.9603, 0.3913], ["O", 0.3336, 0.1875, 0.3213], ["O", 0.5845, 0.394, 0.2819], ["O", 0.6229, 0.6069, 0.2244], ["O", 0.2951, 0.9736, 0.8616], ["O", 0.9156, 0.0828, 0.7727], ["Ta", 0.7921, 0.6206, 0.896], ["O", 0.8288, 0.6983, 0.5692]]}, "structure_after_r2scan": {"lattice_angstrom": [[12.091, 0.051, 0.102], [0.051, 12.182, -0.093], [0.102, -0.093, 11.677]], "sites_fractional": [["O", 0.126, 0.2748, 0.2918], ["O", 0.5342, 0.4139, 0.7977], ["Ta", 0.7126, 0.8777, 0.967], ["O", 0.9062, 0.6568, 0.9952], ["Si", 0.4729, 0.4599, 0.6835], ["O", 0.0147, 0.406, 0.7521], ["O", 0.1623, 0.425, 0.5754], ["O", 0.4906, 0.9318, 0.7148], ["O", 0.2322, 0.474, 0.2075], ["O", 0.7733, 0.2295, 0.8656], ["O", 0.8652, 0.8725, 0.0012], ["O", 0.7865, 0.4787, 0.7977], ["Ta", 0.8709, 0.3523, 0.7906], ["O", 0.721, 0.5396, 0.0115], ["O", 0.9937, 0.9806, 0.571], ["Ta", 0.4134, 0.8726, 0.8403], ["Si", 0.2797, 0.3664, 0.5444], ["O", 0.3199, 0.2764, 0.1201], ["Ta", 0.2726, 0.3198, 0.2718], ["O", 0.0236, 0.7787, 0.6382], ["Ta", 0.6688, 0.7534, 0.2351], ["O", 0.6383, 0.9733, 0.0765], ["Si", 0.8098, 0.0965, 0.8645], ["Si", 0.6707, 0.1253, 0.528], ["O", 0.7328, 0.4597, 0.4333], ["Ta", 0.484, 0.9623, 0.1276], ["O", 0.1775, 0.0658, 0.4761], ["O", 0.3537, 0.4615, 0.9066], ["O", 0.2441, 0.7334, 0.2198], ["O", 0.5418, 0.8385, 0.2275], ["O", 0.2139, 0.092, 0.7113], ["O", 0.0997, 0.8423, 0.1003], ["O", 0.2649, 0.2373, 0.5522], ["Si", 0.2941, 0.0973, 0.8186], ["O", 0.5971, 0.0618, 0.435], ["O", 0.3297, 0.9009, 0.121], ["Ta", 0.8336, 0.2534, 0.0422], ["Si", 0.3702, 0.2024, 0.0144], ["O", 0.9355, 0.4069, 0.373], ["O", 0.5271, 0.4588, 0.0375], ["O", 0.9382, 0.171, 0.4338], ["Si", 0.0323, 0.8587, 0.529], ["Si", 0.9391, 0.6764, 0.6505], ["O", 0.413, 0.0714, 0.5637], ["Si", 0.2201, 0.9556, 0.4093], ["O", 0.9491, 0.8129, 0.4303], ["O", 0.9022, 0.6593, 0.7797], ["Si", 0.2131, 0.8602, 0.1763], ["O", 0.727, 0.772, 0.3889], ["O", 0.8534, 0.1028, 0.9981], ["O", 0.0418, 0.6354, 0.1562], ["O", 0.365, 0.3917, 0.6453], ["Ta", 0.6014, 0.3657, 0.4409], ["Ta", 0.2972, 0.5885, 0.8383], ["O", 0.9044, 0.236, 0.1876], ["O", 0.1603, 0.8584, 0.4828], ["O", 0.5516, 0.4547, 0.5703], ["O", 0.7217, 0.9986, 0.857], ["O", 0.6917, 0.7631, 0.0767], ["Ta", 0.1896, 0.6077, 0.1459], ["O", 0.4184, 0.577, 0.7262], ["O", 0.7859, 0.065, 0.5506], ["O", 0.4921, 0.2538, 0.4413], ["Ta", 0.6504, 0.4667, 0.1441], ["Si", 0.1807, 0.1438, 0.5885], ["O", 0.1714, 0.9411, 0.2804], ["O", 0.7049, 0.7453, 0.8631], ["O", 0.7005, 0.3162, 0.0845], ["O", 0.4618, 0.2749, 0.9494], ["O", 0.8767, 0.6144, 0.3668], ["Ta", 0.923, 0.1175, 0.6069], ["O", 0.8574, 0.2671, 0.6588], ["Si", 0.0872, 0.4856, 0.6715], ["Si", 0.487, 0.0632, 0.6744], ["O", 0.9208, 0.3457, 0.9546], ["Si", 0.8447, 0.7282, 0.4353], ["O", 0.0071, 0.5678, 0.6055], ["Si", 0.4751, 0.4027, 0.9247], ["O", 0.2305, 0.621, 0.9913], ["O", 0.4201, 0.1244, 0.7785], ["O", 0.5092, 0.8681, 0.9586], ["Ta", 0.974, 0.267, 0.3254], ["O", 0.0607, 0.1958, 0.6136], ["O", 0.1725, 0.5539, 0.7557], ["Ta", 0.9528, 0.77, 0.0951], ["O", 0.7967, 0.468, 0.2166], ["O", 0.4936, 0.0574, 0.2488], ["O", 0.698, 0.2497, 0.4848], ["O", 0.8514, 0.7784, 0.2097], ["O", 0.4276, 0.0862, 0.0408], ["O", 0.3101, 0.3982, 0.4125], ["O", 0.6045, 0.1207, 0.6526], ["Si", 0.8315, 0.4921, 0.3478], ["O", 0.3375, 0.7417, 0.8308], ["O", 0.2671, 0.1786, 0.9258], ["Ta", 0.4441, 0.0993, 0.4031], ["O", 0.3515, 0.9639, 0.3929], ["O", 0.3305, 0.1902, 0.3252], ["O", 0.5819, 0.398, 0.2811], ["O", 0.6216, 0.6095, 0.2246], ["O", 0.2978, 0.9702, 0.8661], ["O", 0.9048, 0.0812, 0.7672], ["Ta", 0.7916, 0.62, 0.8942], ["O", 0.8331, 0.6968, 0.5703]]}, "run_times": ["r²SCAN and HSE06 on the channel's crystal in our DFT code (8 atoms): 44 s on 16 vCPUs (Intel Xeon).", "melt, quench and vibrations of the glass with PET-MAD, 6 runs (104 atoms): 1,718 to 2,191 s each on 4 vCPUs (AMD EPYC).", "r²SCAN relaxation of the glass in our DFT code, 6 runs (104 atoms): 182 to 539 s each on 16 vCPUs (AMD EPYC, Intel Xeon).", "levels of the glass in our DFT code, once with HSE06 and twice with dielectric-dependent PBE0, 6 runs (104 atoms): 229 to 577 s each on 16 vCPUs (AMD EPYC, Intel Xeon).", "melt and quench of the insulator on the channel with PET-MAD, 10 runs (234 atoms): 741 to 1,506 s each on 16 vCPUs (AMD EPYC, Intel Xeon).", "r²SCAN relaxation of the stack in our DFT code, 10 runs (234 atoms): 200 to 891 s each on 16 vCPUs (AMD EPYC, Intel Xeon)."]}